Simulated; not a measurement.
{"formula": "C28H12F4N4O2S2", "space_group": "P-1", "property": "effective masses", "method": {"name": "r²SCAN+rVV10 without spin–orbit coupling or phonons, as the bare bands' conductivity masses, averaged over each edge's carriers at 300 K", "program": "The DFT code and BoltzTraP2 26.3.1"}, "notes": ["A carrier's mass is the harmonic mean over directions.", "The distance to the next band is the least at one k-point, among the states within 0.1 eV of the edge.", "Values are capped at 50 mₑ. A heavier mass is only rough, and the interpolation's noise can make it far too light.", "Coordinates of k are in the reciprocal axes of the conventional cell."], "caution": "Some of these results are doubtful; see the notes after them.", "values": {"electron_mass_mₑ": 1.9, "electron_masses_by_direction_mₑ": {"along a": 0.66, "at 5° from c": 22, "normal to the ac plane": "over 50"}, "electron_density_of_states_mass_mₑ": 5.0, "effective_density_of_conduction_states_at_300_K_per_cm3": 2.8e+20, "conduction_bottom_at": "Γ", "distance_to_the_next_conduction_band_eV": 2.35, "hole_mass_mₑ": 4.4, "hole_masses_by_direction_mₑ": {"at 6° from a": 2.2, "at 8° from the normal to the ab plane": 5.2, "at 14° from the normal to the ac plane": 41}, "hole_density_of_states_mass_mₑ": 4.0, "effective_density_of_valence_states_at_300_K_per_cm3": 2e+20, "valence_top_at": "zone-boundary point k = (0, 0.5, 0.5)", "distance_to_the_next_valence_band_eV": 0.18}, "structure": {"cell": {"a": 6.832, "b": 7.852, "c": 11.515, "alpha": 70.54, "beta": 84.83, "gamma": 74.28}, "sites": [["C", "2i", 0.0022, 0.2368, 0.2734], ["C", "2i", 0.0288, 0.5415, 0.6104], ["C", "2i", 0.0541, 0.5807, 0.7172], ["C", "2i", 0.0602, 0.3177, 0.4997], ["C", "2i", 0.0883, 0.3567, 0.6027], ["C", "2i", 0.1349, 0.441, 0.8281], ["C", "2i", 0.2565, 0.8968, 0.9849], ["C", "2i", 0.3349, 0.5978, 0.1358], ["C", "2i", 0.3522, 0.67, 0.2281], ["C", "2i", 0.3892, 0.4026, 0.1575], ["C", "2i", 0.4292, 0.5444, 0.3424], ["C", "2i", 0.4593, 0.5795, 0.4515], ["C", "2i", 0.4705, 0.2782, 0.2687], ["C", "2i", 0.4917, 0.3485, 0.3618], ["H", "2i", 0.1568, 0.9652, 0.0445], ["H", "2i", 0.1961, 0.9557, 0.8918], ["H", "2i", 0.307, 0.8185, 0.2145], ["H", "2i", 0.3663, 0.3541, 0.0834], ["H", "2i", 0.409, 0.9155, -0.0136], ["H", "2i", 0.485, 0.8708, 0.7166], ["O", "2i", 0.2667, 0.7021, 0.0215], ["N", "2i", 0.046, 0.0924, 0.2584], ["N", "2i", 0.1999, 0.3328, 0.9212], ["S", "2i", 0.4121, 0.7818, 0.4906], ["F", "2i", 0.1221, 0.1416, 0.5015], ["F", "2i", 0.177, 0.2163, 0.6994]], "relaxed_in": "r²SCAN+rVV10", "starting_structure": "a measured one from the Crystallography Open Database"}, "ground_state": {"method": "r²SCAN+rVV10", "program": "dft", "energy_above_hull_meV_per_atom": 408, "magnetic_order": "none"}, "notes_on_the_results": {"notes": ["Electrons, whose edge lies at Γ: 0.66 mₑ along a, 22.5 at 5° from c and 200 normal to the ac plane, with a harmonic mean of 1.91. Their density-of-states mass, with all bands and valleys, is 5.02 mₑ. At the edge's own wavevector, the next band lies 2.50 eV higher. Among the states within 0.1 eV of the edge, that vertical distance falls to about 2.35 eV.", "The gap of these bands, 0.38 eV, is well under HSE06's with spin–orbit coupling, 0.76, so their edges may be other states than the real ones, or have other shapes.", "The remaining notes are on the crystal's structure and ground state.", "Its volume ends 7% smaller than in the measured structure from which it began. The calculation leaves out thermal and zero-point expansion.", "In r²SCAN+rVV10, a gap as narrow as this crystal's is often half the real one, or less."], "on_the_method": {"known_error": "We have no test on crystals of molecules or on bands as narrow as its holes', whose masses depend strongly on the functional, and whose real carriers often hop as small polarons."}}, "run_times": {"this_property": ["r²SCAN+rVV10 single point with band energies, 5 runs (52 atoms, 60 k-points): from 28 s (bands at 55 k-points) to 82 s (bands at 320 k-points) on 16 vCPUs, summing to 4.0 min.", "BoltzTraP2, band interpolation and Boltzmann transport (52 atoms, 4 bands, 575 irreducible k-points): 6 s on 4 vCPUs (AMD EPYC).", "Together these used 65 vCPU-minutes."]}}